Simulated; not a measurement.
{"formula": "Ca2ZnO2Br2", "space_group": "I4/mmm", "property": "effective masses", "method": {"name": "r²SCAN+rVV10 without spin–orbit coupling or phonons, as the bare bands' conductivity masses, averaged over each edge's carriers at 300 K", "program": "The DFT code and BoltzTraP2 26.3.1", "known_error": "In our tests against HSE06 with spin–orbit coupling, r²SCAN's mean masses were 8% off for the electrons of 12 semiconductors and 13% off for the holes of nine, which were mostly too light."}, "notes": ["A carrier's mass is the harmonic mean over directions.", "The distance to the next band is the least at one k-point, among the states within 0.1 eV of the edge.", "Values are capped at 50 mₑ. A heavier mass is only rough, and the interpolation's noise can make it far too light.", "Coordinates of k are in the reciprocal axes of the conventional cell.", "The remaining notes are on the crystal's structure and ground state.", "The gap of an oxide of Zn, Cd, In or tetravalent Sn in r²SCAN+rVV10 is often half the real one."], "caution": "Some of these results are doubtful; see the notes after them.", "values": {"electron_mass_mₑ": 0.76, "electron_masses_by_direction_mₑ": {"in the ab plane": 0.77, "along c": 0.75}, "electron_density_of_states_mass_mₑ": 0.9, "effective_density_of_conduction_states_at_300_K_per_cm3": 2.1e+19, "conduction_bottom_at": "zone-boundary point k = (0, 0, 1)", "distance_to_the_next_conduction_band_eV": 0.62, "hole_mass_mₑ": 0.72, "hole_masses_by_direction_mₑ": {"in the ab plane": 0.48, "along c": "over 50"}, "hole_density_of_states_mass_mₑ": 1.8, "effective_density_of_valence_states_at_300_K_per_cm3": 6.2e+19, "valence_top_at": "zone-boundary point k = (0.5, 0.5, 0.5)", "distance_to_the_next_valence_band_eV": 2.0}, "structure": {"cell": {"a": 3.948, "c": 16.514}, "sites": [["Ca", "4e", 0, 0, 0.409], ["Zn", "2a", 0, 0, 0], ["O", "4c", 0, 0.5, 0], ["Br", "4e", 0, 0, 0.173]], "relaxed_in": "r²SCAN+rVV10", "starting_structure": "a calculated one from the Alexandria database"}, "ground_state": {"method": "r²SCAN+rVV10", "program": "dft", "energy_above_hull_meV_per_atom": 40, "magnetic_order": "none"}, "notes_on_the_results": {"notes": ["Holes, whose edge lies at the zone-boundary point k = (0.5, 0.5, 0.5): 0.48 mₑ in the ab plane and over 85000 along c, with a harmonic mean of 0.72. Their density-of-states mass, with all bands and valleys, is 1.83 mₑ. At the edge's own wavevector, the next band lies 2.05 eV lower. Among the states within 0.1 eV of the edge, that vertical distance falls to about 2.00 eV.", "HSE06 puts the conduction bottom at Γ, so the electrons' masses may differ from these."]}, "run_times": {"this_property": ["r²SCAN+rVV10 single point with band energies, 4 runs (7 atoms, 64 k-points): from 5 s (bands at 1 k-point) to 22 s (bands at 151 k-points) on 4 vCPUs (Intel Xeon), summing to 45 s.", "r²SCAN+rVV10 single point with band energies, 3 runs (7 atoms, 64 k-points): from 7 s (bands at 227 k-points) to 10 s (bands at 320 k-points) on 16 vCPUs (Intel Xeon), summing to 24 s.", "BoltzTraP2, band interpolation and Boltzmann transport (7 atoms, 2 bands, 417 irreducible k-points): 18 s on 4 vCPUs (AMD EPYC).", "Together these used 11 vCPU-minutes."]}}